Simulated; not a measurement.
{"formula": "CsNaTiBr6", "space_group": "P312", "property": "Bader charges", "method": {"name": "r²SCAN+rVV10, with Bader's analysis of the density", "program": "our DFT code", "known_error": "In our tests on over 100 crystals, our DFT code's and VASP's mean charges of an element differed by 0.01 e in the median, and by about 0.3 e at most, in perchlorates, where our DFT code's match a calculation with all the electrons."}, "notes": ["A Bader charge is not an oxidation state: in a salt it's usually smaller, and in an alloy it also counts how the atoms share the space.", "Our own script averages the atoms' charges, and gives any maximum of the density on a bond between two like atoms of a non-metal or metalloid to those atoms.", "The remaining notes are on the crystal's structure and ground state.", "The gap of a halide in r²SCAN+rVV10 is typically 25 to 35% too narrow, by our tests."], "values": {"mean_charges_e": {"Cs": 0.88, "Na": 0.87, "Ti": 1.97, "Br": -0.62}, "mean_basin_volumes_Å3": {"Cs": 39.7, "Na": 9.3, "Ti": 9.2, "Br": 40.4}}, "structure": {"cell": {"a": 7.1, "c": 7.784}, "sites": [["Cs", "1a", 0, 0, 0], ["Na", "1d", "1/3", "2/3", 0.5], ["Ti", "1f", "2/3", "1/3", 0.5], ["Br", "6l", 0.3854, 0.0396, 0.6889]], "relaxed_in": "r²SCAN+rVV10", "starting_structure": "a calculated one from the Alexandria database"}, "ground_state": {"method": "r²SCAN+rVV10", "program": "our DFT code", "energy_above_hull_meV_per_atom": 83, "magnetic_order": "none"}, "notes_on_the_results": {"notes": ["The basins leave out 12% of the cell, where the density is under 0.001 electrons per bohr³."]}, "run_times": {"this_property": ["Our DFT code, r²SCAN+rVV10 single point with Bader charges (9 atoms, 150 k-points): 38 s on 4 vCPUs (Intel Xeon)."]}}